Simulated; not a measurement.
{"formula": "Na2AgSbCl6", "space_group": "R3", "property": "relaxed structure and formation energy", "method": {"name": "r²SCAN+rVV10", "program": "dft"}, "notes": ["A learned potential took the relaxation's first steps, and DFT finished it. No distortion of lower symmetry was looked for, except any that an order of spins or orbitals brings, so the crystal may be unstable against one.", "The values with spin–orbit coupling rest on a further run, with no atom moved. All the others leave it out.", "The hull is built from a list of measured and predicted phases of these elements, in the same method. Most of those were relaxed by a learned potential and then loosely by DFT, which in a few left the potential's cell as it was.", "In our tests the cohesive energies of 22 transition metals missed by 0.4 eV per atom on average, and a compound carries its elements' errors in proportion.", "A label such as Na1 counts that element's sites, in the structure's order.", "The formation energy is relative to bcc Na, fcc Ag, rhombohedral Sb and Cl₂ molecules.", "r²SCAN+rVV10 puts Cu's and Ag's filled d levels too high, so such a compound's gap is typically 1 to 2 eV too narrow, and can close."], "values": {"formation_energy_eV_per_atom": -1.403, "energy_above_hull_meV_per_atom": 30, "cohesive_energy_eV_per_atom": 3.01, "band_gap_eV": 2.71, "gap_is_direct": false, "least_direct_gap_eV": 3.2, "density_g_per_cm3": 3.22, "volume_Å3_per_atom": 25.16, "magnetic_order": "none", "formation_energy_with_spin_orbit_eV_per_atom": -1.398, "band_gap_with_spin_orbit_eV": 2.62, "least_direct_gap_with_spin_orbit_eV": 2.99, "dimensions_of_bonding": 3, "is_polar": true, "nearest_neighbours_Å": {"Sb–Cl": 2.67, "Ag–Cl": 2.68, "Na–Cl": 2.72}, "neighbours": {"Na1": "6 Cl (3 at 2.74 and 3 at 2.80 Å) [NaCl₆ octahedron, angles 82 to 101°]", "Na2": "6 Cl (3 at 2.72 and 3 at 2.87 Å) [NaCl₆ octahedron, angles 78 to 105°]", "Ag": "6 Cl (3 at 2.68 and 3 at 2.80 Å) [AgCl₆ octahedron, angles 82 to 100°]", "Sb": "6 Cl at 2.67 Å [SbCl₆ octahedron, angles 85 to 95°]", "Cl1": "1 Sb at 2.67 Å, 2 Na at 2.72 and 2.80 Å and 1 Ag at 2.80 Å", "Cl2": "1 Sb at 2.67 Å, 1 Ag at 2.68 Å and 2 Na at 2.74 and 2.87 Å"}, "shortest_distances_of_other_pairs_Å": {"Na–Sb": 3.64, "Na–Ag": 3.64}, "lowest_mixture_of_other_formulas": [{"formula": "NaCl", "space_group": "Fm-3m", "share_of_atoms": 0.4, "formation_energy_eV_per_atom": -2.147, "structure_is_from": "the Materials Project"}, {"formula": "SbCl3", "space_group": "Pnma", "share_of_atoms": 0.4, "formation_energy_eV_per_atom": -1.099, "structure_is_from": "the Materials Project"}, {"formula": "AgCl", "space_group": "Fm-3m", "share_of_atoms": 0.2, "formation_energy_eV_per_atom": -0.673, "structure_is_from": "the Materials Project"}], "energy_above_that_mixture_meV_per_atom": 30}, "structure": {"cell": {"a": 6.873, "c": 18.449}, "sites": [["Na", "3a", 0, 0, 0], ["Na", "3a", 0, 0, 0.4921], ["Ag", "3a", 0, 0, 0.1974], ["Sb", "3a", 0, 0, 0.6895], ["Cl", "9b", 0.0351, 0.3463, 0.7656], ["Cl", "9b", 0.0346, 0.6746, 0.2658]], "relaxed_in": "r²SCAN+rVV10", "before_relaxation": {"source": "a calculated one from the Alexandria database", "space_group": "R3", "cell": {"a": 7.019, "c": 18.809}, "sites": [["Na", "3a", 0, 0, 0], ["Na", "3a", 0, 0, 0.4914], ["Ag", "3a", 0, 0, 0.1994], ["Sb", "3a", 0, 0, 0.6908], ["Cl", "9b", 0.0393, 0.3428, 0.7664], ["Cl", "9b", 0.0413, 0.6801, 0.2681]]}}, "notes_on_the_results": {"notes": ["Through its 6 Cl, Na1 shares a face with 1 Ag, edges with 3 Sb, and corners with 6 Na (Na–Cl–Na 126 to 131°) and 3 Ag. Through its 6 Cl, Na2 shares a face with 1 Sb, edges with 3 Ag, and corners with 6 Na (Na–Cl–Na 126 to 131°) and 3 Sb. Through its 6 Cl, Ag shares a face with 1 Na, edges with 3 Na, and corners with 3 Na and 6 Sb. Through its 6 Cl, Sb shares a face with 1 Na, edges with 3 Na, and corners with 3 Na and 6 Ag.", "Another structure of this formula, one from the Materials Project in space group Fm-3m, lies 167 meV per atom above the crystal.", "No moments survive from a start with parallel spins.", "The band gap is indirect, from the zone-boundary point k = (0, 0.5, 1) to the zone-boundary point k = (0.5, 0, 0.5). The least direct gap lies at a point near k = (0.58, −0.34, 0.81). Here k is in the reciprocal axes of the conventional cell."], "on_the_method": {"known_error": "On compounds with a large volume per atom in our tests, it missed measured formation enthalpies by 0.06 eV per atom and volumes by 1.7% on average. Its competing phases and elements may have used any of our builds. Put on one zero, their energies agreed within 0.13 meV per atom in nine of ten, but about one magnetic run in fifty ended in another state."}}, "run_times": {"relaxation_and_ground_state": ["The learned potential PET-MAD, first guess at the structure, which DFT may not use (10 atoms): 15 s on 4 vCPUs (AMD EPYC).", "r²SCAN+rVV10 single point, 3 runs (10 atoms): from 12 s (3×3×3 k-mesh) to 28 s (196 k-points) on 4 vCPUs (Intel Xeon), summing to 60 s.", "r²SCAN+rVV10 relaxation (10 atoms, 50 k-points, 6 steps): 9 s on 16 vCPUs (Intel Xeon).", "r²SCAN+rVV10 single point with band energies, 4 runs (10 atoms, 50 k-points): from 14 s (bands at 15 k-points) to 24 s (bands at 42 k-points) on 4 vCPUs (Intel Xeon), summing to 78 s.", "r²SCAN+rVV10+SOC single point with band energies (10 atoms, 3×3×3 k-mesh, bands at 10 k-points): 11 s on 16 vCPUs (Intel Xeon).", "Together these used 16 vCPU-minutes."]}}